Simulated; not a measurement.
{"material": "Fddd TiSi₂(111) on Fm-3m TiC(100)", "family": "joints between two conductors", "design": {"substrate": "TiC", "film": "TiSi2", "fit": 1}, "method": "One abrupt interface between two stoichiometric slabs in vacuum, at 0 K, with the film strained to the substrate. Indices are on the axes of each space group's standard setting. Each crystal was relaxed beforehand in r²SCAN+rVV10 in VASP. The learned potential PET-MAD ranked its faces and endings, and with D3 chose the arrangement, and but for magnetic metals and some other magnets set the film's thinning and inner displacements and each slab's far face, which DFT holds as they are. r²SCAN+rVV10 in our DFT code (PAW, 480 eV, dipole correction) relaxed up to 6 Å on each side of the interface, and the same atoms of each slab alone, for up to three pairs of endings. The values are those of the pair with the highest work of separation less the cost of its two cuts, which is the potential's less what the bare slabs gain in DFT.", "check_against_measurements": {"summary": "The works were compared with published values for 30 pairs. The 6 pairs of solid elements, whose values rest on estimated surface energies, were 0.27 J/m² off (root mean square), but the 24 of a metal on a carbide, nitride or boride, mostly measured as liquid drops and then raised by 28% (the median by which the solid metals' calculated surface energies exceed their liquids' measured surface tensions), were 1.3 J/m² too high on average, and their differences hardly beat predicting none (1.15 against 1.26 J/m²). The work functions of 41 faces, nearly all of elements, were 0.31 eV off, and 0.11 eV too low on average. Works between other compounds, and the distance, are unchecked. About a fifth of the library was added after this comparison: most of its magnets, ordered alloys and semimetals, every crystal of over 24 atoms, and those with Pr, Nd or a noble gas.", "properties": {"work of separation": {"bar": "missed, with an error in a change of 1.18 J/m², against a bar of 0.45 and 1.44 for predicting no change", "least_change_taken_as_resolved": "1.45 J/m²"}, "contact potential": {"bar": "missed, with an error in a change of 0.41 eV, against a bar of 0.30 and 0.82 for predicting no change", "least_change_taken_as_resolved": "0.45 eV"}}}, "warnings": ["Nothing tests how far the two crystals would react in time, or whether this interface could be grown. Other faces, endings or oxygen contents can give very different values."], "substrate": {"formula": "TiC", "space_group": "Fm-3m", "lattice_lengths_A": [4.326, 4.326, 4.326], "face": "(100)", "cells_in_the_ending": 1, "outer_planes_before_relaxing": "TiC, TiC at 2.2 Å", "on_the_relaxed_bare_face": "each element's outermost atom lies at a depth of 0.0 Å for C and 0.1 Å for Ti", "bare_work_function_eV": 4.63}, "film": {"formula": "TiSi2", "space_group": "Fddd", "lattice_lengths_A": [4.777, 8.226, 8.508], "face": "(111)", "cells_in_the_ending": 1, "outer_planes_before_relaxing": "Si, Si at 0.9 Å, Ti at 1.3 Å, Ti at 2.2 Å (the cut goes through a plane of Si₂, and leaves it partly filled, with Si)", "on_the_relaxed_bare_face": "each element's outermost atom lies at a depth of 0.0 Å for Si and 0.9 Å for Ti", "note": "The lattice lengths are the unstrained crystal's, and the bare levels the strained film's.", "bare_work_function_eV": 4.57}, "fit": "4 cells of TiSi₂(111) on 10 of TiC(100), with [01-1] along [011], in 93.6 Å² and 216 atoms; the film is strained by +3.9% and +0.1% in the plane and −0.6% along its normal", "values": {"work_of_separation_J_per_m2": 2.07, "shortest_distance_across_A": 1.81, "contact_potential_eV": -0.06}, "standard_errors": {}, "definitions": {"work_of_separation_J_per_m2": "The energy to part the interface into two relaxed slabs, with the film still strained.", "shortest_distance_across_A": "The shortest distance between an atom of the substrate and one of the film.", "contact_potential_eV": "The film's work function less the substrate's, on the bare faces that join."}, "search": ["the learned potential PET-MAD, with D3's dispersion, relaxed 32 placings, and has a work of separation of 2.75 J/m² for this one", "TiC ends, before relaxing and in one cell of its face, in TiC, TiC at 2.2 Å", "TiSi₂ ends, before relaxing and in one cell of its face, in Si, Si at 0.9 Å, Ti at 1.3 Å, Ti at 2.2 Å (the cut goes through a plane of Si₂, and leaves it partly filled, with Si)"], "other_endings": [], "bonding": "shortest distance across 1.81 Å (Si–C, the film's atom first); contacts within 1.17 times their covalent radii and 0.7 Å of both atoms' shortest: Si–C 8.5 per nm² at 1.81–2.14 Å, Si–Ti 5.3 per nm² at 2.37–2.81 Å, Ti–C 3.2 per nm² at 2.39–2.61 Å, Ti–Ti 4.3 per nm² at 2.86–2.98 Å", "structure": {"cell_A": [[6.118, 0.0, 0.0], [0.0, 15.295, 0.0], [0.0, 0.0, 40.32]], "symbols": "Ti C Ti C Ti C Ti C Ti C Ti C Ti C Ti C Ti C Ti C Ti C Ti C Ti C Ti C Ti C Ti C Ti C Ti C Ti C Ti C Ti C Ti C Ti C Ti C Ti C Ti C Ti C Ti C Ti C Ti C Ti C Ti C Ti C Ti C Ti C Ti C Ti C Ti C Ti C Ti C Ti C Ti C Ti C Ti C Ti C Ti C Ti C Ti C Ti C Ti C Ti C Ti C Ti C Ti C Ti C Ti C Ti C Ti C Ti C Ti C Si Si Ti Ti Si Si Si Si Ti Ti Si Si Si Si Ti Ti Si Si Si Si Ti Ti Si Si Si Si Ti Ti Si Si Si Si Ti Ti Si Si Si Si Ti Ti Si Si Si Si Ti Ti Si Si Si Si Ti Ti Si Si Si Si Ti Ti Si Si Si Si Ti Ti Si Si Si Si Ti Ti Si Si Si Si Ti Ti Si Si Si Si Ti Ti Si Si Si Si Ti Ti Si Si Si Si Ti Ti Si Si", "substrate_atoms": 120, "positions_from_the_learned_potential_A": [[1.53, 1.53, 7.16], [6.12, 0.0, 7.06], [6.12, 0.0, 9.25], [1.53, 1.53, 9.24], [1.53, 1.53, 11.4], [6.12, 15.29, 11.39], [0.0, 15.29, 13.54], [1.53, 1.53, 13.56], [1.54, 1.53, 15.67], [0.02, 15.29, 15.71], [0.01, 0.01, 17.74], [1.57, 1.54, 18.06], [1.53, 4.59, 7.16], [6.12, 3.06, 7.06], [6.12, 3.06, 9.25], [1.53, 4.59, 9.24], [1.53, 4.59, 11.4], [6.12, 3.06, 11.39], [6.12, 3.07, 13.54], [1.52, 4.6, 13.54], [1.51, 4.61, 15.67], [0.01, 3.06, 15.71], [6.11, 3.08, 17.77], [1.51, 4.6, 17.72], [1.53, 7.65, 7.16], [6.12, 6.12, 7.06], [6.12, 6.12, 9.25], [1.53, 7.65, 9.24], [1.53, 7.65, 11.4], [6.12, 6.12, 11.39], [6.11, 6.13, 13.56], [1.53, 7.65, 13.58], [1.53, 7.64, 15.71], [6.1, 6.13, 15.76], [6.09, 6.1, 17.87], [1.48, 7.64, 18.08], [1.53, 10.71, 7.16], [6.12, 9.18, 7.06], [6.12, 9.18, 9.25], [1.53, 10.71, 9.24], [1.53, 10.71, 11.4], [6.12, 9.18, 11.39], [6.12, 9.18, 13.55], [1.53, 10.7, 13.57], [1.53, 10.7, 15.71], [6.11, 9.17, 15.69], [0.09, 9.16, 17.69], [1.5, 10.71, 17.9], [1.53, 13.77, 7.16], [6.12, 12.24, 7.06], [6.12, 12.24, 9.25], [1.53, 13.76, 9.24], [1.53, 13.77, 11.4], [6.12, 12.23, 11.39], [0.0, 12.23, 13.56], [1.53, 13.76, 13.56], [1.54, 13.76, 15.7], [6.11, 12.22, 15.77], [0.0, 12.23, 17.86], [1.57, 13.73, 17.82], [4.59, 1.53, 7.16], [3.06, 0.0, 7.06], [3.06, 0.0, 9.25], [4.59, 1.53, 9.24], [4.59, 1.53, 11.4], [3.06, 15.29, 11.39], [3.06, 15.29, 13.55], [4.59, 1.53, 13.53], [4.6, 1.53, 15.66], [3.06, 15.29, 15.73], [3.07, 0.03, 17.8], [4.6, 1.52, 17.71], [4.59, 4.59, 7.16], [3.06, 3.06, 7.06], [3.06, 3.06, 9.25], [4.59, 4.59, 9.24], [4.59, 4.59, 11.4], [3.06, 3.06, 11.39], [3.06, 3.07, 13.53], [4.59, 4.6, 13.56], [4.59, 4.61, 15.7], [3.06, 3.07, 15.66], [3.08, 3.1, 17.66], [4.56, 4.56, 17.96], [4.59, 7.65, 7.16], [3.06, 6.12, 7.06], [3.06, 6.12, 9.25], [4.59, 7.65, 9.24], [4.59, 7.65, 11.4], [3.06, 6.12, 11.39], [3.06, 6.13, 13.56], [4.58, 7.65, 13.58], [4.58, 7.65, 15.73], [3.06, 6.13, 15.75], [3.05, 6.12, 17.83], [4.55, 7.65, 18.12], [4.59, 10.71, 7.16], [3.06, 9.18, 7.06], [3.06, 9.18, 9.25], [4.59, 10.71, 9.24], [4.59, 10.71, 11.4], [3.06, 9.18, 11.39], [3.06, 9.18, 13.57], [4.59, 10.7, 13.58], [4.59, 10.69, 15.7], [3.06, 9.17, 15.78], [2.98, 9.15, 17.88], [4.58, 10.7, 18.2], [4.59, 13.77, 7.16], [3.06, 12.24, 7.06], [3.06, 12.24, 9.25], [4.59, 13.76, 9.24], [4.59, 13.77, 11.4], [3.06, 12.23, 11.39], [3.06, 12.23, 13.55], [4.59, 13.76, 13.57], [4.61, 13.76, 15.72], [3.08, 12.22, 15.71], [3.08, 12.21, 17.73], [4.62, 13.81, 17.91], [1.44, 11.8, 33.26], [2.14, 0.21, 32.69], [0.18, 13.99, 32.38], [3.32, 13.24, 31.57], [4.26, 0.34, 30.94], [1.26, 14.83, 30.22], [5.41, 13.25, 29.97], [2.44, 12.5, 28.99], [3.36, 14.84, 28.69], [0.37, 14.08, 27.76], [4.41, 12.6, 27.46], [4.42, 0.36, 26.53], [2.48, 14.06, 26.27], [5.56, 13.29, 25.33], [3.47, 11.82, 25.03], [3.54, 14.88, 24.1], [1.43, 13.38, 23.84], [4.53, 12.57, 22.86], [5.64, 14.8, 22.63], [2.63, 13.96, 21.83], [3.62, 1.0, 21.54], [3.73, 11.67, 20.45], [4.74, 13.99, 19.82], [1.92, 13.46, 19.6], [4.5, 0.33, 33.26], [5.2, 4.03, 32.69], [3.24, 2.52, 32.38], [0.27, 1.77, 31.57], [1.2, 4.16, 30.94], [4.32, 3.36, 30.22], [2.35, 1.78, 29.97], [5.5, 1.03, 28.99], [0.31, 3.37, 28.69], [3.43, 2.61, 27.76], [1.35, 1.13, 27.46], [1.36, 4.18, 26.53], [5.54, 2.59, 26.27], [2.5, 1.82, 25.33], [0.41, 0.35, 25.03], [0.5, 3.42, 24.07], [4.51, 1.97, 23.8], [1.44, 1.17, 22.86], [2.63, 3.37, 22.53], [5.73, 2.58, 21.69], [0.41, 5.09, 21.46], [0.66, 0.32, 20.53], [2.2, 2.14, 19.82], [4.74, 1.66, 19.52], [1.44, 4.16, 33.26], [2.14, 7.85, 32.69], [0.18, 6.34, 32.38], [3.32, 5.59, 31.57], [4.26, 7.98, 30.94], [1.26, 7.18, 30.22], [5.41, 5.6, 29.97], [2.44, 4.85, 28.99], [3.36, 7.2, 28.69], [0.37, 6.43, 27.76], [4.41, 4.95, 27.46], [4.42, 8.01, 26.53], [2.48, 6.41, 26.27], [5.56, 5.65, 25.33], [3.47, 4.17, 25.03], [3.51, 7.24, 24.07], [1.44, 5.77, 23.79], [4.45, 5.02, 22.84], [5.64, 7.25, 22.62], [2.6, 6.45, 21.62], [3.51, 8.83, 21.49], [4.03, 4.18, 20.25], [4.58, 6.79, 20.07], [1.67, 4.56, 19.51], [4.5, 7.98, 33.26], [5.2, 11.68, 32.69], [3.24, 10.16, 32.38], [0.27, 9.42, 31.57], [1.2, 11.81, 30.94], [4.32, 11.0, 30.22], [2.35, 9.43, 29.97], [5.5, 8.67, 28.99], [0.31, 11.02, 28.69], [3.43, 10.26, 27.76], [1.35, 8.78, 27.46], [1.36, 11.83, 26.53], [5.54, 10.24, 26.27], [2.5, 9.47, 25.33], [0.41, 7.99, 25.03], [0.47, 11.05, 24.1], [4.5, 9.58, 23.82], [1.42, 8.81, 22.86], [2.54, 11.03, 22.62], [5.71, 10.24, 21.74], [0.48, 12.6, 21.39], [0.77, 7.96, 20.32], [1.38, 10.58, 19.83], [4.84, 9.38, 19.59]], "relaxed_positions_A": [[1.53, 1.53, 7.16], [6.12, 0.0, 7.06], [6.12, 0.0, 9.25], [1.53, 1.53, 9.24], [1.53, 1.53, 11.4], [6.12, 15.29, 11.39], [-0.01, 15.29, 13.54], [1.53, 1.53, 13.57], [1.52, 1.54, 15.63], [0.01, 15.3, 15.72], [-0.01, 0.0, 17.78], [1.53, 1.56, 18.23], [1.53, 4.59, 7.16], [6.12, 3.06, 7.06], [6.12, 3.06, 9.25], [1.53, 4.59, 9.24], [1.53, 4.59, 11.4], [6.12, 3.06, 11.39], [6.11, 3.07, 13.54], [1.52, 4.6, 13.54], [1.52, 4.6, 15.66], [-0.0, 3.06, 15.73], [6.09, 3.1, 17.8], [1.5, 4.61, 17.74], [1.53, 7.65, 7.16], [6.12, 6.12, 7.06], [6.12, 6.12, 9.25], [1.53, 7.65, 9.24], [1.53, 7.65, 11.4], [6.12, 6.12, 11.39], [6.12, 6.12, 13.54], [1.53, 7.65, 13.57], [1.53, 7.64, 15.67], [6.1, 6.14, 15.74], [6.09, 6.1, 17.83], [1.49, 7.65, 18.06], [1.53, 10.71, 7.16], [6.12, 9.18, 7.06], [6.12, 9.18, 9.25], [1.53, 10.71, 9.24], [1.53, 10.71, 11.4], [6.12, 9.18, 11.39], [6.12, 9.18, 13.54], [1.53, 10.71, 13.57], [1.54, 10.7, 15.69], [6.11, 9.17, 15.7], [0.09, 9.15, 17.71], [1.5, 10.7, 17.95], [1.53, 13.77, 7.16], [6.12, 12.24, 7.06], [6.12, 12.24, 9.25], [1.53, 13.76, 9.24], [1.53, 13.77, 11.4], [6.12, 12.23, 11.39], [0.01, 12.24, 13.55], [1.53, 13.76, 13.56], [1.53, 13.78, 15.69], [6.11, 12.22, 15.77], [-0.01, 12.2, 17.85], [1.55, 13.73, 17.82], [4.59, 1.53, 7.16], [3.06, 0.0, 7.06], [3.06, 0.0, 9.25], [4.59, 1.53, 9.24], [4.59, 1.53, 11.4], [3.06, 15.29, 11.39], [3.06, 15.29, 13.55], [4.59, 1.53, 13.54], [4.59, 1.54, 15.67], [3.05, 15.3, 15.74], [3.05, 0.04, 17.81], [4.57, 1.52, 17.75], [4.59, 4.59, 7.16], [3.06, 3.06, 7.06], [3.06, 3.06, 9.25], [4.59, 4.59, 9.24], [4.59, 4.59, 11.4], [3.06, 3.06, 11.39], [3.06, 3.07, 13.53], [4.58, 4.59, 13.56], [4.58, 4.61, 15.67], [3.05, 3.07, 15.68], [3.07, 3.11, 17.69], [4.56, 4.57, 17.95], [4.59, 7.65, 7.16], [3.06, 6.12, 7.06], [3.06, 6.12, 9.25], [4.59, 7.65, 9.24], [4.59, 7.65, 11.4], [3.06, 6.12, 11.39], [3.06, 6.12, 13.54], [4.58, 7.65, 13.57], [4.58, 7.65, 15.67], [3.06, 6.14, 15.73], [3.06, 6.13, 17.79], [4.57, 7.65, 18.14], [4.59, 10.71, 7.16], [3.06, 9.18, 7.06], [3.06, 9.18, 9.25], [4.59, 10.71, 9.24], [4.59, 10.71, 11.4], [3.06, 9.18, 11.39], [3.05, 9.18, 13.55], [4.59, 10.7, 13.58], [4.58, 10.69, 15.66], [3.06, 9.17, 15.77], [2.98, 9.15, 17.86], [4.58, 10.7, 18.21], [4.59, 13.77, 7.16], [3.06, 12.24, 7.06], [3.06, 12.24, 9.25], [4.59, 13.76, 9.24], [4.59, 13.77, 11.4], [3.06, 12.23, 11.39], [3.05, 12.24, 13.55], [4.59, 13.77, 13.57], [4.6, 13.75, 15.69], [3.07, 12.23, 15.73], [3.08, 12.23, 17.76], [4.61, 13.82, 17.96], [1.47, 11.78, 33.34], [2.16, 0.18, 32.78], [0.21, 13.96, 32.47], [3.35, 13.21, 31.65], [4.29, 0.31, 31.03], [1.29, 14.8, 30.31], [5.44, 13.23, 30.06], [2.47, 12.47, 29.08], [3.39, 14.82, 28.78], [0.4, 14.05, 27.85], [4.43, 12.57, 27.55], [4.45, 0.33, 26.62], [2.51, 14.04, 26.36], [5.59, 13.27, 25.42], [3.5, 11.79, 25.12], [3.57, 14.83, 24.17], [1.47, 13.35, 23.9], [4.58, 12.53, 22.94], [5.68, 14.77, 22.69], [2.65, 13.95, 21.82], [3.64, 0.96, 21.59], [3.75, 11.68, 20.48], [4.86, 13.98, 19.9], [1.78, 13.48, 19.61], [4.52, 0.31, 33.34], [5.22, 4.0, 32.78], [3.26, 2.49, 32.47], [0.29, 1.74, 31.65], [1.23, 4.13, 31.03], [4.35, 3.33, 30.31], [2.38, 1.75, 30.06], [5.53, 1.0, 29.08], [0.33, 3.35, 28.78], [3.46, 2.58, 27.85], [1.37, 1.1, 27.55], [1.39, 4.16, 26.62], [5.57, 2.56, 26.36], [2.53, 1.8, 25.42], [0.44, 0.32, 25.12], [0.54, 3.37, 24.15], [4.56, 1.91, 23.87], [1.49, 1.11, 22.95], [2.65, 3.34, 22.62], [5.76, 2.56, 21.73], [0.44, 5.04, 21.5], [0.7, 0.39, 20.56], [2.16, 2.3, 19.98], [4.69, 1.7, 19.56], [1.47, 4.13, 33.34], [2.16, 7.83, 32.78], [0.21, 6.31, 32.47], [3.35, 5.57, 31.65], [4.29, 7.96, 31.03], [1.29, 7.15, 30.31], [5.44, 5.58, 30.06], [2.47, 4.82, 29.08], [3.39, 7.17, 28.78], [0.4, 6.41, 27.85], [4.43, 4.93, 27.55], [4.45, 7.98, 26.62], [2.51, 6.39, 26.36], [5.59, 5.62, 25.42], [3.5, 4.14, 25.12], [3.56, 7.19, 24.15], [1.48, 5.72, 23.86], [4.53, 4.95, 22.93], [5.66, 7.22, 22.66], [2.62, 6.4, 21.68], [3.54, 8.77, 21.53], [4.01, 4.17, 20.32], [4.55, 6.75, 20.09], [1.7, 4.75, 19.53], [4.52, 7.95, 33.34], [5.22, 11.65, 32.78], [3.26, 10.14, 32.47], [0.29, 9.39, 31.65], [1.23, 11.78, 31.03], [4.35, 10.98, 30.31], [2.38, 9.4, 30.06], [5.53, 8.65, 29.08], [0.33, 10.99, 28.78], [3.46, 10.23, 27.85], [1.37, 8.75, 27.55], [1.39, 11.8, 26.62], [5.57, 10.21, 26.36], [2.53, 9.44, 25.42], [0.44, 7.97, 25.12], [0.5, 11.01, 24.17], [4.53, 9.54, 23.9], [1.49, 8.74, 22.94], [2.59, 10.99, 22.67], [5.71, 10.19, 21.81], [0.51, 12.52, 21.46], [0.77, 7.91, 20.32], [1.42, 10.5, 19.89], [4.84, 9.4, 19.62]], "largest_force_eV_per_A": 0.061}, "run_times": ["structure search with the learned potential PET-MAD and D3 (216 atoms): 421 s on 16 vCPUs (AMD EPYC).", "r²SCAN+rVV10 relaxation of a slab in our DFT code, 3 runs (96 to 216 atoms): 108 to 1,150 s each on 16 vCPUs (AMD EPYC).", "r²SCAN+rVV10 single point of a slab in our DFT code, 3 runs (96 to 216 atoms): 56 to 421 s each on 16 vCPUs (AMD EPYC, Intel Xeon)."]}